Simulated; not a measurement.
{"formula": "Sr2AgGa7", "space_group": "P-4m2", "property": "relaxed structure and formation energy", "method": {"name": "r²SCAN", "program": "dft", "known_error": "On alloys and other crystals with few anions or none in our tests, it missed measured formation enthalpies by 0.05 eV per atom and volumes by 1.5% on average. Its competing phases and elements may have used any of our builds. Put on one zero, their energies agreed within 0.13 meV per atom in nine of ten, but about one magnetic run in fifty ended in another state."}, "notes": ["A learned potential took the relaxation's first steps, and DFT finished it. No distortion of lower symmetry was looked for, except any that an order of spins or orbitals brings, so the crystal may be unstable against one.", "The hull is built from a list of measured and predicted phases of these elements, in the same method. Most of those were relaxed by a learned potential and then loosely by DFT, which in a few left the potential's cell as it was.", "In our tests the cohesive energies of 22 transition metals missed by 0.4 eV per atom on average, and a compound carries its elements' errors in proportion.", "The states at the Fermi level are averaged over about 0.1 eV.", "A label such as Ga1 counts that element's sites, in the structure's order.", "The formation energy is relative to fcc Sr (ferromagnetic in r²SCAN, unlike the real metal; the moments lower that metal by about 8 meV per Sr atom), fcc Ag and α-Ga.", "Our list of phases has no other structure of this formula, so none was compared."], "values": {"formation_energy_eV_per_atom": -0.453, "energy_above_hull_meV_per_atom": 1, "cohesive_energy_eV_per_atom": 3.09, "band_gap_eV": 0.0, "states_at_fermi_level_per_eV_per_atom": 0.26, "unenhanced_sommerfeld_coefficient_mJ_per_K2_per_mol_of_atoms": 0.61, "density_g_per_cm3": 6.09, "volume_Å3_per_atom": 21.04, "magnetic_order": "none", "dimensions_of_bonding": 3, "is_polar": false, "nearest_neighbours_Å": {"Ga–Ga": 2.54, "Ag–Ga": 2.64, "Sr–Ga": 3.36}, "neighbours": {"Sr": "14 Ga at 3.36 to 3.51 Å and 2 Ag at 3.51 Å", "Ag": "8 Ga (4 at 2.64 and 4 at 3.12 Å) and 4 Sr at 3.51 Å [distorted cuboctahedron]", "Ga1": "4 Ga at 2.64 Å, 4 Ag at 3.12 Å and 4 Sr at 3.51 Å [distorted cuboctahedron]", "Ga2 and Ga3": "8 Ga (4 at 2.63 and 4 at 3.12 Å) and 4 Sr at 3.47 Å [distorted cuboctahedron]", "Ga4": "5 Ga (1 at 2.54 and 4 at 2.63 Å) and 4 Sr at 3.36 Å", "Ga5": "3 Ga (1 at 2.54 and 2 at 2.64 Å), 2 Ag at 2.64 Å and 4 Sr at 3.37 Å"}, "lowest_mixture_of_other_formulas": [{"formula": "SrGa4", "space_group": "I4/mmm", "share_of_atoms": 0.5, "formation_energy_eV_per_atom": -0.479, "structure_is_from": "the Materials Project"}, {"formula": "SrAgGa3", "space_group": "I-4m2", "share_of_atoms": 0.5, "formation_energy_eV_per_atom": -0.428, "structure_is_by_analogy": true}], "energy_above_that_mixture_meV_per_atom": 1}, "structure": {"cell": {"a": 4.406, "c": 10.839}, "sites": [["Sr", "2g", 0, 0.5, 0.2524], ["Ag", "1a", 0, 0, 0], ["Ga", "1b", 0.5, 0.5, 0], ["Ga", "1c", 0.5, 0.5, 0.5], ["Ga", "1d", 0, 0, 0.5], ["Ga", "2g", 0, 0.5, 0.6325], ["Ga", "2g", 0, 0.5, 0.8665]], "relaxed_in": "r²SCAN", "before_relaxation": {"source": "a calculated one from the Alexandria database", "space_group": "P-4m2", "cell": {"a": 4.437, "c": 11.013}, "sites": [["Sr", "2g", 0, 0.5, 0.2522], ["Ag", "1a", 0, 0, 0], ["Ga", "1b", 0.5, 0.5, 0], ["Ga", "1c", 0.5, 0.5, 0.5], ["Ga", "1d", 0, 0, 0.5], ["Ga", "2g", 0, 0.5, 0.6339], ["Ga", "2g", 0, 0.5, 0.8653]]}}, "notes_on_the_results": {"notes": ["The relaxed crystal is itself among the listed phases, one built by analogy with a form of Ca₂AgGa₇.", "No moments survive from a start with parallel spins.", "Its electrons could fill whole bands, but these overlap the next by at least 1.88 eV."]}, "run_times": {"relaxation_and_ground_state": ["The learned potential PET-MAD, first guess at the structure, which DFT may not use (10 atoms): 17 s on 4 vCPUs (AMD EPYC).", "r²SCAN single point, 4 runs (10 atoms): from 11 s (144 k-points, light settings) to 27 s (432 k-points) on 4 vCPUs (AMD EPYC), summing to 74 s.", "r²SCAN relaxation (10 atoms, 196 k-points, 5 steps): 12 s on 16 vCPUs (AMD EPYC).", "r²SCAN single point with band energies (10 atoms, 256 k-points, bands at 121 k-points): 18 s on 16 vCPUs (AMD EPYC).", "Together these used 14 vCPU-minutes."]}}